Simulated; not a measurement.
{"formula": "Mg6GaAl2", "space_group": "C2/c", "property": "optical response and colour of a metal", "method": {"name": "r²SCAN", "program": "dft", "known_error": "In our tests on 21 metals, its reflectance near 633 nm missed the measured one by 4 percentage points in the median, but by 19 to 28 in copper, TiN and AuAl₂, and in an earlier test by 38 in VN."}, "notes": ["The spectrum is that of independent particles, without local fields or spin–orbit coupling. The free electrons' damping isn't calculated, but taken as 0.1 eV. The transitions between bands are smeared by 0.1 eV, and their lifetimes, which would smooth peaks and dips, are left out.", "A reflectance is a flat surface's at normal incidence, and the colour is that of its mirror reflection in daylight. They and ε are means over polarisations. The film is free-standing and has that mean ε, and the sunlight is AM1.5G. The sphere is far smaller than the wavelength, and a value for a range is a mean over photon energy.", "The lowest plasmon is taken as the first energy at which ε₁ rises through zero with an ε₂ under 2, or under 5 if that zero is sharp. The strongest peak of energy loss can lie far higher. Over 8 eV ε₁ often grazes zero, so the plasmon can be many eV wide, and another zero could have counted. Its energy hasn't been tested against measurement."], "values": {"unscreened_plasma_energy_of_free_electrons_eV": 5.2, "least_unscreened_plasma_energy_over_polarisations_eV": 4.44, "polarisation_of_plasmon_and_onset": "in the direction in which the crystal conducts best", "lowest_plasmon_eV": 12.38, "interband_onset_eV": null, "reflectance_percent": {"450 nm": 85, "550 nm": 85, "633 nm": 84, "650 nm": 84}, "permittivity_at_633_nm": {"ε1": -33, "ε2": 21}, "interband_ε2": {"0.5 eV": 171, "0.75 eV": 124, "1 eV": 86, "1.25 eV": 55, "1.5 eV": 40, "2 eV": 20, "3 eV": 6.0, "5 eV": 1.2}, "plasmonic_quality_−ε1/ε2_at_633_nm": 1.6, "colour_CIELAB": {"L*": 94, "a*": 0, "b*": 0, "C*": 0}, "sunlight_absorbed_by_an_opaque_piece_percent": 16, "daylight_through_a_10_nm_film_percent": 15, "width_of_hyperbolic_range_eV": 0.0, "absorption_of_a_small_sphere_in_water_um2_per_um3": {"400 to 700 nm": 5.9, "700 to 1350 nm": 1.5}, "mean_interband_ε2_from_800_to_2500_nm": 89}, "structure": {"cell": {"a": 10.609, "b": 12.259, "c": 5.719, "beta": 96.46}, "sites": [["Mg", "8f", 0.0333, 0.2054, 0.0086], ["Mg", "8f", 0.1516, 0.4131, 0.7846], ["Mg", "8f", 0.2471, 0.3313, 0.2981], ["Ga", "4e", 0, 0.4024, 0.25], ["Al", "8f", 0.1122, 0.0135, 0.3855]], "relaxed_in": "r²SCAN", "starting_structure": "a calculated one from the Alexandria database"}, "ground_state": {"method": "r²SCAN", "program": "dft", "energy_above_hull_meV_per_atom": 65, "magnetic_order": "none"}, "notes_on_the_results": {"notes": ["The free electrons' plasma energy is 5.20 eV (5.9 at 7° from c, 5.2 along b and 4.4 nearly perpendicular to the bc plane). The plasmon is given for light polarised in the direction in which the crystal conducts best. With the transitions between bands, the lowest plasmon lies at 12.38 eV, where that polarisation's ε₁ rises through zero and ε₂, with the free electrons' part, is 0.07.", "For light polarised in the direction in which the crystal conducts best, the ε₂ of the transitions between bands is already over 1 at 0.3 eV, the lowest energy that is looked at, so no onset is given. A clear window, in which it stays under 1 just above the plasmon, is looked for only where the plasmon lies under 5 eV.", "At 633 nm, depending on the polarisation, the reflectance runs from 82 to 89%, a contrast of 7 points.", "The absorption of a small sphere of it in water has no strong, clear peak between 0.5 and 5 eV, but rises to 123 μm² per μm³ by 5 eV. The sphere's plasmon needs ε₁ near −3.5 and a small ε₂."]}, "run_times": {"this_property": ["r²SCAN single point with independent-particle optics (18 atoms, 168 k-points, 84-point k-mesh for the optics, 187 bands, k·p interpolation between the k-points): 64 s on 16 vCPUs (AMD EPYC)."]}}